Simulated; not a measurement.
{"formula": "NiH2P2O6·6H2O", "space_group": "P2_1/c", "property": "orbital make-up of the electronic states", "method": {"name": "r²SCAN+U+rVV10 (U = 2.4 eV on Ni), with Löwdin's projections of the states", "program": "our DFT code", "known_error": "In our tests on eleven compounds of Cr to Ni, VASP's U, which acts on other orbitals than our DFT code's, gave the d states 1 to 9 points more of the valence edge, in one made the lowest empty state another band's, and moved the d states' centre up by up to 0.4 eV and the anion's p down by up to 0.6 in the five where those were compared, while another choice of orbitals often changes a share by 10 to 60% of itself."}, "notes": ["Our DFT code projects the states on free atoms' orbitals, made orthogonal by Löwdin's method, and our own script averages over energy, so counts and shares are approximate.", "A shell's centre is the mean energy of the middle 80% of its filled states, over all its element's atoms, and its marks are the means around their 10% and 90% points. Its count includes its share of the bonds, so a formally empty shell has one too.", "What a shell has below the lowest energy that is counted, as in the 2s bands of N, O and F, is left out, so its count can be short.", "Energies are from the valence-band top, and states are counted down to −12 eV. A shell may have gaps between its marks, so its centre is a mean and needn't be a level. Weight in a distant band can pull a mark far out, and the centre too.", "The U lowers the filled states of the shell that it acts on and raises the empty ones, so these figures depend on its size.", "The shares of the highest filled and the lowest empty state are means over any states that are degenerate with them. Those within 0.3 eV can differ, since a flatter band nearby can outweigh that state.", "The rest of the states lies in shells that aren't named, such as most elements' outer s, or in no orbital, as between the atoms. Most metals' empty p shells aren't projected on, so their neighbours' counts and shares take in part of that weight.", "The remaining notes are on the crystal's structure and ground state.", "In our tests on oxides of divalent Mn or Ni, the gap in r²SCAN with a U was mostly too narrow, by up to 1.8 eV.", "r²SCAN+U+rVV10 can choose the wrong magnetic order, or give one to a crystal that really has none."], "caution": "The crystal's structure or ground state is in some doubt; see the notes after the results.", "values": {"filled_shells": {"Ni 3d": {"electrons_per_atom": 8.2, "centre_eV": -1.67, "lower_mark_eV": -4.7, "upper_mark_eV": -0.4}, "H 1s": {"electrons_per_atom": 0.4, "centre_eV": -7.07, "lower_mark_eV": -8.6, "upper_mark_eV": -4.2}, "P 3p": {"electrons_per_atom": 1.5, "centre_eV": -5.47, "lower_mark_eV": -9.2, "upper_mark_eV": -1.9}, "O 2p": {"electrons_per_atom": 5.0, "centre_eV": -3.61, "lower_mark_eV": -7.6, "upper_mark_eV": -1.1}}, "shares_within_0.3_eV_of_the_valence_band_top_percent": {"O 2p": 66, "Ni 3d": 24, "P 3p": 3, "H 1s": 1, "the rest": 6}, "shares_within_0.3_eV_of_the_conduction_band_bottom_percent": {"Ni 3d": 85, "O 2p": 9, "H 1s": 1, "the rest": 4}, "shares_of_the_highest_filled_state_percent": {"O 2p": 65, "Ni 3d": 30, "P 3p": 1, "the rest": 3}, "shares_of_the_lowest_empty_state_percent": {"Ni 3d": 85, "O 2p": 7, "H 1s": 2, "P 3p": 1, "the rest": 5}, "other_spins_edge_below_the_valence_band_top_eV": 0.2, "other_spins_edge_above_the_conduction_band_bottom_eV": 0.54, "top_and_bottom_have_opposite_spins": true}, "structure": {"cell": {"a": 9.088, "b": 5.817, "c": 12.331, "beta": 129.45}, "sites": [["Ni", "2a", 0, 0, 0], ["H", "4e", 0.102, 0.1619, 0.8589], ["H", "4e", 0.1226, 0.6938, 0.7344], ["H", "4e", 0.1741, 0.2231, 0.7059], ["H", "4e", 0.2034, 0.1314, 0.6022], ["H", "4e", 0.3022, 0.7352, 0.0886], ["H", "4e", 0.3513, 0.5443, 0.3922], ["H", "4e", 0.3846, 0.5645, 0.6943], ["P", "4e", 0.4564, 0.145, 0.5301], ["O", "4e", 0.0148, 0.597, 0.6645], ["O", "4e", 0.1072, 0.194, 0.6067], ["O", "4e", 0.2804, 0.6029, 0.5963], ["O", "4e", 0.3137, 0.2127, 0.8996], ["O", "4e", 0.3553, 0.7085, 0.3664], ["O", "4e", 0.3966, 0.0491, 0.6105]], "relaxed_in": "r²SCAN+U+rVV10 (U = 2.4 eV on Ni)", "starting_structure": "a measured one from the Crystallography Open Database"}, "ground_state": {"method": "r²SCAN+U+rVV10", "program": "our DFT code", "energy_above_hull_meV_per_atom": 29, "magnetic_order": "ferromagnetic", "kind_of_order_is_decided_in_this_method": false}, "notes_on_the_results": {"notes": ["The remaining notes are on the crystal's structure and ground state.", "Its volume ends 5% smaller than in the measured structure from which it began. The calculation leaves out thermal and zero-point expansion.", "The magnetic order is undecided, since the lowest states are too close to rank with confidence."]}, "run_times": {"this_property": ["Our DFT code, r²SCAN+U+rVV10 single point with density of states (58 atoms, 45 k-points, 360-point k-mesh for the density of states, spin-polarised): 3.7 min on 16 vCPUs (Intel Xeon)."]}}